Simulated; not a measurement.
{"material": "amorphous Ga₁O₁.₀₉N₀.₂₇ on GaN", "family": "amorphous insulators on GaN and silicon carbide", "design": {"channel": "GaN", "host": "Ga", "guest": null, "share": 0.3, "nitrogen": 0.2}, "what": "one periodic stack of amorphous Ga₁O₁.₀₉N₀.₂₇ and GaN(0001), with two interfaces", "formula": "Ga177H18N137O69", "method": "Quenched from the melt with the learned potential PET-MAD, and partly relaxed in r²SCAN with the channel's inner planes held. The barriers use this stack's line-up, HSE06 edges for the channel, and dielectric-dependent PBE0 edges for the vibrating glass. The channel is two mirrored halves, whose backs are capped with hydrogen and face each other across a gap.", "check_against_measurements": {"summary": "Barriers for holes were compared with 18 photoemission values from three groups, mostly of simple oxides on GaN. A change of insulator within one group's values was 0.63 eV off, against 1.03 eV for predicting no change, but among the metal oxides alone it was hardly better than predicting no change. Barriers for electrons failed the same check (1.6 eV off, no better than no change), and oxynitrides, the interface's own dipole and the other properties are unchecked.", "properties": {"barrier for holes": {"bar": "missed, with an error in a change of 0.63 eV, where 0.5 was allowed and predicting no change gives 1.03", "least_change_taken_as_resolved": "0.65 eV"}}, "failed": {"barrier for electrons": "an error in a change of 1.63 eV, against a bar of 0.50 and 1.60 for predicting no change"}}, "known_limit": "Against 12 measured cases on GaN and SiC, ten of this method's conduction edges were within about 0.8 eV, as often high as low. MgO's was about 3 eV too low, and that of an oxide of Al and Ti 1.5 eV too high. So a change in the barrier for electrons between insulators was no better than predicting none.", "caveats": ["By our own rule, a cell is partly crystallised if its cations' strongest Bragg peak is over half a perfect crystal's. Glassy ones have 0.15 to 0.4 of it, and some lie between.", "The hybrid's gaps of these glasses can miss those of real films by about 2 eV either way. Silica's is 9.9 eV against a measured 8.9 (Afanas'ev and Stesmans, 2000), and MgO's barriers on GaN are 2.3 eV for holes and 0.1 for electrons, against a measured 1.2 and 2.8 (Supardan and colleagues, 2019)."], "against_photoemission": "This very pair wasn't compared. In the check's Ga₂O₃ on GaN, the insulator's conduction edge over the channel's valence edge is 0.38 eV below one group's measured value, and the barrier for holes is within 0.1 eV of one group's measured value. Nitrogen moves the valence edge, and this design may miss by another amount.", "quench_ps": 13.8, "partly_crystallised": false, "strongest_bragg_peak_of_the_cations": 0.231, "barriers_ev": {"electrons": 0.6, "holes": -0.12}, "r2scan_gap_at_one_k_point_ev": 0.169, "largest_force_left_ev_angstrom": 0.094, "structure_from_learned_potential": {"lattice_angstrom": [[9.567, 5.524, 0.0], [-9.567, 5.524, 0.0], [0.0, 0.0, 49.0]], "sites_fractional": [["Ga", 0.0086, 0.5013, 0.5696], ["Ga", 0.1705, 0.8335, 0.5733], ["Ga", 0.0079, 0.0014, 0.5708], ["Ga", 0.1737, 0.3363, 0.5745], ["Ga", 0.3351, 0.6695, 0.5712], ["Ga", 0.3421, 0.1731, 0.5732], ["Ga", 0.504, 0.5044, 0.5721], ["Ga", 0.6705, 0.8364, 0.571], ["Ga", 0.5094, 0.0054, 0.5728], ["Ga", 0.681, 0.3413, 0.5723], ["Ga", 0.8391, 0.6723, 0.5711], ["Ga", 0.8444, 0.1681, 0.5712], ["N", 0.1718, 0.6716, 0.5586], ["N", 0.3387, 0.0028, 0.5615], ["N", 0.1752, 0.1694, 0.5594], ["N", 0.3371, 0.503, 0.5594], ["N", 0.5029, 0.8373, 0.5591], ["N", 0.5103, 0.3395, 0.5601], ["N", 0.6704, 0.6694, 0.5594], ["N", 0.8387, 0.9988, 0.5587], ["N", 0.6756, 0.1714, 0.5593], ["N", 0.8423, 0.5067, 0.5589], ["N", 0.007, 0.8351, 0.5589], ["N", 0.0089, 0.3344, 0.5584], ["Ga", 0.1675, 0.6678, 0.519], ["Ga", 0.3339, 0.0005, 0.5203], ["Ga", 0.1682, 0.1678, 0.5198], ["Ga", 0.333, 0.4996, 0.5197], ["Ga", 0.5001, 0.834, 0.5193], ["Ga", 0.5012, 0.3341, 0.5198], ["Ga", 0.6667, 0.6667, 0.5193], ["Ga", 0.834, 0.9999, 0.519], ["Ga", 0.6677, 0.1673, 0.5195], ["Ga", 0.834, 0.5005, 0.5191], ["Ga", 0.0012, 0.8336, 0.5192], ["Ga", 0.0015, 0.3329, 0.5191], ["N", 0.0, 0.5, 0.5065], ["N", 0.1667, 0.8333, 0.5065], ["N", 0.0, 0.0, 0.5065], ["N", 0.1667, 0.3333, 0.5065], ["N", 0.3333, 0.6667, 0.5065], ["N", 0.3333, 0.1667, 0.5065], ["N", 0.5, 0.5, 0.5065], ["N", 0.6667, 0.8333, 0.5065], ["N", 0.5, 0.0, 0.5065], ["N", 0.6667, 0.3333, 0.5065], ["N", 0.8333, 0.6667, 0.5065], ["N", 0.8333, 0.1667, 0.5065], ["Ga", 0.0, 0.5, 0.4666], ["Ga", 0.1667, 0.8333, 0.4666], ["Ga", 0.0, 0.0, 0.4666], ["Ga", 0.1667, 0.3333, 0.4666], ["Ga", 0.3333, 0.6667, 0.4666], ["Ga", 0.3333, 0.1667, 0.4666], ["Ga", 0.5, 0.5, 0.4666], ["Ga", 0.6667, 0.8333, 0.4666], ["Ga", 0.5, 0.0, 0.4666], ["Ga", 0.6667, 0.3333, 0.4666], ["Ga", 0.8333, 0.6667, 0.4666], ["Ga", 0.8333, 0.1667, 0.4666], ["N", 0.1667, 0.6667, 0.4535], ["N", 0.3333, 1.0, 0.4535], ["N", 0.1667, 0.1667, 0.4535], ["N", 0.3333, 0.5, 0.4535], ["N", 0.5, 0.8333, 0.4535], ["N", 0.5, 0.3333, 0.4535], ["N", 0.6667, 0.6667, 0.4535], ["N", 0.8333, 1.0, 0.4535], ["N", 0.6667, 0.1667, 0.4535], ["N", 0.8333, 0.5, 0.4535], ["N", 0.0, 0.8333, 0.4535], ["N", 1.0, 0.3333, 0.4535], ["Ga", 0.1667, 0.6667, 0.4136], ["Ga", 0.3333, 1.0, 0.4136], ["Ga", 0.1667, 0.1667, 0.4136], ["Ga", 0.3333, 0.5, 0.4136], ["Ga", 0.5, 0.8333, 0.4136], ["Ga", 0.5, 0.3333, 0.4136], ["Ga", 0.6667, 0.6667, 0.4136], ["Ga", 0.8333, 1.0, 0.4136], ["Ga", 0.6667, 0.1667, 0.4136], ["Ga", 0.8333, 0.5, 0.4136], ["Ga", 0.0, 0.8333, 0.4136], ["Ga", 1.0, 0.3333, 0.4136], ["N", 0.0, 0.5, 0.4005], ["N", 0.1667, 0.8333, 0.4005], ["N", 0.0, 0.0, 0.4005], ["N", 0.1667, 0.3333, 0.4005], ["N", 0.3333, 0.6667, 0.4005], ["N", 0.3333, 0.1667, 0.4005], ["N", 0.5, 0.5, 0.4005], ["N", 0.6667, 0.8333, 0.4005], ["N", 0.5, 0.0, 0.4005], ["N", 0.6667, 0.3333, 0.4005], ["N", 0.8333, 0.6667, 0.4005], ["N", 0.8333, 0.1667, 0.4005], ["Ga", 0.0, 0.5, 0.3606], ["Ga", 0.1667, 0.8333, 0.3606], ["Ga", 0.0, 0.0, 0.3606], ["Ga", 0.1667, 0.3333, 0.3606], ["Ga", 0.3333, 0.6667, 0.3606], ["Ga", 0.3333, 0.1667, 0.3606], ["Ga", 0.5, 0.5, 0.3606], ["Ga", 0.6667, 0.8333, 0.3606], ["Ga", 0.5, 0.0, 0.3606], ["Ga", 0.6667, 0.3333, 0.3606], ["Ga", 0.8333, 0.6667, 0.3606], ["Ga", 0.8333, 0.1667, 0.3606], ["N", 0.1667, 0.6667, 0.3475], ["N", 0.3333, 1.0, 0.3475], ["N", 0.1667, 0.1667, 0.3475], ["N", 0.3333, 0.5, 0.3475], ["N", 0.5, 0.8333, 0.3475], ["N", 0.5, 0.3333, 0.3475], ["N", 0.6667, 0.6667, 0.3475], ["N", 0.8333, 1.0, 0.3475], ["N", 0.6667, 0.1667, 0.3475], ["N", 0.8333, 0.5, 0.3475], ["N", 0.0, 0.8333, 0.3475], ["N", 1.0, 0.3333, 0.3475], ["H", 0.3333, 1.0, 0.3267], ["H", 0.1667, 0.1667, 0.3267], ["H", 0.3333, 0.5, 0.3267], ["H", 0.5, 0.8333, 0.3267], ["H", 0.6667, 0.6667, 0.3267], ["H", 0.6667, 0.1667, 0.3267], ["H", 0.8333, 0.5, 0.3267], ["H", 0.0, 0.8333, 0.3267], ["H", 1.0, 0.3333, 0.3267], ["Ga", 0.9973, 0.4989, 0.003], ["Ga", 0.169, 0.8276, 0.9977], ["Ga", 0.9973, 0.9971, 0.9988], ["Ga", 0.163, 0.3261, 0.004], ["Ga", 0.332, 0.6576, 0.0006], ["Ga", 0.329, 0.1595, 0.0013], ["Ga", 0.4939, 0.4912, 0.9976], ["Ga", 0.6617, 0.83, 0.9995], ["Ga", 0.4963, 0.9966, 0.9994], ["Ga", 0.6635, 0.3278, 0.9995], ["Ga", 0.8285, 0.6642, 0.9988], ["Ga", 0.8336, 0.1638, 0.001], ["N", 0.1683, 0.6641, 0.0132], ["N", 0.3302, 0.9939, 0.0131], ["N", 0.1633, 0.1595, 0.0142], ["N", 0.3326, 0.4929, 0.0136], ["N", 0.496, 0.8294, 0.0127], ["N", 0.4977, 0.3288, 0.0124], ["N", 0.6587, 0.6606, 0.0118], ["N", 0.8289, 0.995, 0.013], ["N", 0.6649, 0.1628, 0.0128], ["N", 0.8273, 0.4973, 0.0126], ["N", 0.0005, 0.8283, 0.0114], ["N", 0.9969, 0.3304, 0.0145], ["Ga", 0.1678, 0.6677, 0.0531], ["Ga", 0.3328, 0.9985, 0.0529], ["Ga", 0.166, 0.1646, 0.0536], ["Ga", 0.3345, 0.4999, 0.0534], ["Ga", 0.5, 0.8334, 0.0528], ["Ga", 0.4999, 0.3334, 0.0526], ["Ga", 0.6652, 0.6657, 0.0522], ["Ga", 0.833, 0.9992, 0.0529], ["Ga", 0.6663, 0.1662, 0.0528], ["Ga", 0.8317, 0.4999, 0.0529], ["Ga", 0.0007, 0.8328, 0.0519], ["Ga", 0.9991, 0.3327, 0.054], ["N", 0.0, 0.5, 0.0661], ["N", 0.1667, 0.8333, 0.0661], ["N", 0.0, 0.0, 0.0661], ["N", 0.1667, 0.3333, 0.0661], ["N", 0.3333, 0.6667, 0.0661], ["N", 0.3333, 0.1667, 0.0661], ["N", 0.5, 0.5, 0.0661], ["N", 0.6667, 0.8333, 0.0661], ["N", 0.5, 0.0, 0.0661], ["N", 0.6667, 0.3333, 0.0661], ["N", 0.8333, 0.6667, 0.0661], ["N", 0.8333, 0.1667, 0.0661], ["Ga", 0.0, 0.5, 0.106], ["Ga", 0.1667, 0.8333, 0.106], ["Ga", 0.0, 0.0, 0.106], ["Ga", 0.1667, 0.3333, 0.106], ["Ga", 0.3333, 0.6667, 0.106], ["Ga", 0.3333, 0.1667, 0.106], ["Ga", 0.5, 0.5, 0.106], ["Ga", 0.6667, 0.8333, 0.106], ["Ga", 0.5, 0.0, 0.106], ["Ga", 0.6667, 0.3333, 0.106], ["Ga", 0.8333, 0.6667, 0.106], ["Ga", 0.8333, 0.1667, 0.106], ["N", 0.1667, 0.6667, 0.1191], ["N", 0.3333, 1.0, 0.1191], ["N", 0.1667, 0.1667, 0.1191], ["N", 0.3333, 0.5, 0.1191], ["N", 0.5, 0.8333, 0.1191], ["N", 0.5, 0.3333, 0.1191], ["N", 0.6667, 0.6667, 0.1191], ["N", 0.8333, 1.0, 0.1191], ["N", 0.6667, 0.1667, 0.1191], ["N", 0.8333, 0.5, 0.1191], ["N", 0.0, 0.8333, 0.1191], ["N", 1.0, 0.3333, 0.1191], ["Ga", 0.1667, 0.6667, 0.159], ["Ga", 0.3333, 1.0, 0.159], ["Ga", 0.1667, 0.1667, 0.159], ["Ga", 0.3333, 0.5, 0.159], ["Ga", 0.5, 0.8333, 0.159], ["Ga", 0.5, 0.3333, 0.159], ["Ga", 0.6667, 0.6667, 0.159], ["Ga", 0.8333, 1.0, 0.159], ["Ga", 0.6667, 0.1667, 0.159], ["Ga", 0.8333, 0.5, 0.159], ["Ga", 0.0, 0.8333, 0.159], ["Ga", 1.0, 0.3333, 0.159], ["N", 0.0, 0.5, 0.1721], ["N", 0.1667, 0.8333, 0.1721], ["N", 0.0, 0.0, 0.1721], ["N", 0.1667, 0.3333, 0.1721], ["N", 0.3333, 0.6667, 0.1721], ["N", 0.3333, 0.1667, 0.1721], ["N", 0.5, 0.5, 0.1721], ["N", 0.6667, 0.8333, 0.1721], ["N", 0.5, 0.0, 0.1721], ["N", 0.6667, 0.3333, 0.1721], ["N", 0.8333, 0.6667, 0.1721], ["N", 0.8333, 0.1667, 0.1721], ["Ga", 0.0, 0.5, 0.212], ["Ga", 0.1667, 0.8333, 0.212], ["Ga", 0.0, 0.0, 0.212], ["Ga", 0.1667, 0.3333, 0.212], ["Ga", 0.3333, 0.6667, 0.212], ["Ga", 0.3333, 0.1667, 0.212], ["Ga", 0.5, 0.5, 0.212], ["Ga", 0.6667, 0.8333, 0.212], ["Ga", 0.5, 0.0, 0.212], ["Ga", 0.6667, 0.3333, 0.212], ["Ga", 0.8333, 0.6667, 0.212], ["Ga", 0.8333, 0.1667, 0.212], ["N", 0.1667, 0.6667, 0.2251], ["N", 0.3333, 1.0, 0.2251], ["N", 0.1667, 0.1667, 0.2251], ["N", 0.3333, 0.5, 0.2251], ["N", 0.5, 0.8333, 0.2251], ["N", 0.5, 0.3333, 0.2251], ["N", 0.6667, 0.6667, 0.2251], ["N", 0.8333, 1.0, 0.2251], ["N", 0.6667, 0.1667, 0.2251], ["N", 0.8333, 0.5, 0.2251], ["N", 0.0, 0.8333, 0.2251], ["N", 1.0, 0.3333, 0.2251], ["H", 0.3333, 1.0, 0.2459], ["H", 0.1667, 0.1667, 0.2459], ["H", 0.3333, 0.5, 0.2459], ["H", 0.5, 0.8333, 0.2459], ["H", 0.6667, 0.6667, 0.2459], ["H", 0.6667, 0.1667, 0.2459], ["H", 0.8333, 0.5, 0.2459], ["H", 0.0, 0.8333, 0.2459], ["H", 1.0, 0.3333, 0.2459], ["O", 0.2166, 0.1184, 0.8608], ["N", 0.1645, 0.1562, 0.7137], ["O", 0.9572, 0.581, 0.7042], ["O", 0.209, 0.8178, 0.9597], ["Ga", 0.3138, 0.6029, 0.7392], ["Ga", 0.6135, 0.4425, 0.8764], ["N", 0.8626, 0.1624, 0.6099], ["O", 0.1768, 0.997, 0.9181], ["O", 0.3873, 0.7985, 0.9163], ["O", 0.1434, 0.8029, 0.6116], ["N", 0.7135, 0.3525, 0.612], ["Ga", 0.0256, 0.1529, 0.6255], ["Ga", 0.1823, 0.9527, 0.8467], ["O", 0.8436, 0.2031, 0.9627], ["O", 0.3716, 0.1182, 0.7528], ["Ga", 0.0217, 0.4813, 0.6815], ["O", 0.8674, 0.9274, 0.8538], ["Ga", 0.669, 0.1535, 0.9469], ["Ga", 0.3504, 0.0917, 0.7925], ["Ga", 0.3235, 0.3305, 0.7051], ["N", 0.4994, 0.9955, 0.96], ["N", 0.5316, 0.132, 0.8035], ["O", 0.6995, 0.1308, 0.9118], ["N", 0.1987, 0.6257, 0.6653], ["Ga", 0.4333, 0.8018, 0.8813], ["Ga", 0.4657, 0.6729, 0.837], ["Ga", 0.815, 0.3427, 0.8494], ["Ga", 0.012, 0.3515, 0.9509], ["N", 0.3565, 0.511, 0.7112], ["O", 0.4231, 0.361, 0.8709], ["O", 0.3897, 0.3686, 0.6639], ["O", 0.035, 0.1305, 0.6625], ["Ga", 0.5444, 0.2395, 0.7386], ["Ga", 0.3122, 0.1944, 0.8936], ["O", 0.3099, 0.6591, 0.8575], ["O", 0.5008, 0.6876, 0.6603], ["O", 0.9588, 0.5941, 0.6475], ["Ga", 0.3319, 0.5746, 0.6789], ["O", 0.131, 0.454, 0.7499], ["Ga", 0.1156, 0.7461, 0.8021], ["Ga", 0.8764, 0.3307, 0.6235], ["Ga", 0.4877, 0.679, 0.6232], ["N", 0.2677, 0.9157, 0.8172], ["O", 0.3623, 0.642, 0.963], ["O", 0.0705, 0.8638, 0.7232], ["O", 0.0331, 0.1814, 0.7621], ["O", 0.8617, 0.1418, 0.7167], ["O", 0.7162, 0.54, 0.6646], ["O", 0.808, 0.1752, 0.8476], ["Ga", 0.1858, 0.0347, 0.7398], ["O", 0.4093, 0.5066, 0.8232], ["Ga", 0.8673, 0.1302, 0.7827], ["Ga", 0.3462, 0.3441, 0.6269], ["Ga", 0.7852, 0.528, 0.6299], ["N", 0.9913, 0.6535, 0.9176], ["O", 0.0439, 0.6489, 0.7685], ["Ga", 0.1211, 0.64, 0.9392], ["N", 0.9839, 0.0085, 0.9611], ["O", 0.1419, 0.9949, 0.7763], ["Ga", 0.924, 0.6401, 0.851], ["O", 0.1535, 0.4825, 0.9272], ["Ga", 0.5594, 0.3837, 0.6756], ["Ga", 0.5985, 0.865, 0.6794], ["Ga", 0.8969, 0.1692, 0.6786], ["O", 0.2483, 0.2751, 0.9207], ["O", 0.5814, 0.1172, 0.7173], ["Ga", 0.1509, 0.1194, 0.944], ["Ga", 0.0025, 0.8376, 0.6276], ["Ga", 0.5142, 0.3262, 0.9395], ["O", 0.4552, 0.4422, 0.9589], ["O", 0.7808, 0.429, 0.8204], ["O", 0.0141, 0.9908, 0.6087], ["O", 0.2749, 0.9807, 0.6856], ["O", 0.5465, 0.2178, 0.6617], ["Ga", 0.1344, 0.5115, 0.8466], ["Ga", 0.5843, 0.8159, 0.7832], ["Ga", 0.8114, 0.6105, 0.9275], ["Ga", 0.4719, 0.9771, 0.8263], ["O", 0.0661, 0.3525, 0.6954], ["O", 0.1493, 0.3176, 0.966], ["Ga", 0.4838, 0.8215, 0.9482], ["O", 0.2418, 0.7207, 0.7208], ["O", 0.642, 0.8373, 0.6089], ["Ga", 0.9479, 0.1394, 0.8441], ["Ga", 0.0307, 0.8303, 0.9056], ["O", 0.1285, 0.5791, 0.8101], ["Ga", 0.6815, 0.0238, 0.7296], ["O", 0.3132, 0.1381, 0.9633], ["O", 0.3883, 0.2069, 0.6115], ["O", 0.8915, 0.3273, 0.6606], ["N", 0.9462, 0.0629, 0.8092], ["N", 0.8368, 0.7948, 0.9111], ["Ga", 0.8264, 0.8583, 0.9464], ["Ga", 0.4721, 0.0688, 0.6861], ["Ga", 0.073, 0.706, 0.7331], ["O", 0.8003, 0.6793, 0.962], ["Ga", 0.0531, 0.2683, 0.7291], ["O", 0.2873, 0.2206, 0.8074], ["Ga", 0.9103, 0.6714, 0.678], ["O", 0.0035, 0.5021, 0.9654], ["O", 0.6983, 0.0013, 0.7669], ["Ga", 0.5713, 0.138, 0.89], ["O", 0.127, 0.3254, 0.845], ["N", 0.7325, 0.0208, 0.6621], ["N", 0.4454, 0.1637, 0.9142], ["O", 0.6515, 0.3003, 0.8692], ["O", 0.4757, 0.9771, 0.8661], ["O", 0.0253, 0.49, 0.6071], ["Ga", 0.7516, 0.7872, 0.8777], ["Ga", 0.6958, 0.0132, 0.626], ["Ga", 0.116, 0.1339, 0.7907], ["O", 0.8759, 0.3009, 0.7846], ["O", 0.7033, 0.7641, 0.7976], ["O", 0.6582, 0.8424, 0.9603], ["O", 0.3277, 0.6763, 0.6095], ["N", 0.9834, 0.8498, 0.6651], ["O", 0.0649, 0.8131, 0.869], ["O", 0.5702, 0.7516, 0.8706], ["Ga", 0.541, 0.194, 0.6246], ["O", 0.6398, 0.4695, 0.9148], ["Ga", 0.2661, 0.8023, 0.6863], ["O", 0.6008, 0.8503, 0.7155], ["Ga", 0.0943, 0.0136, 0.685], ["O", 0.7492, 0.618, 0.8633], ["Ga", 0.3089, 0.3347, 0.839], ["Ga", 0.2972, 0.451, 0.9439], ["Ga", 0.0367, 0.4741, 0.7793], ["Ga", 0.1511, 0.647, 0.6281], ["O", 0.6793, 0.359, 0.7596], ["O", 0.515, 0.8381, 0.8175], ["Ga", 0.6933, 0.3017, 0.7937], ["O", 0.8405, 0.6872, 0.6093], ["O", 0.4931, 0.3229, 0.7099], ["O", 0.6448, 0.3055, 0.9611], ["O", 0.4228, 0.709, 0.7658], ["Ga", 0.8592, 0.8622, 0.817], ["O", 0.4475, 0.9007, 0.6729], ["N", 0.1811, 0.3149, 0.6124], ["O", 0.5428, 0.0371, 0.6111], ["N", 0.9753, 0.5069, 0.8606], ["O", 0.9656, 0.7615, 0.8194], ["Ga", 0.3391, 0.003, 0.9416], ["O", 0.4923, 0.5185, 0.6108]]}, "structure_after_r2scan": {"lattice_angstrom": [[9.567, 5.524, 0.0], [-9.567, 5.524, 0.0], [0.0, 0.0, 49.0]], "sites_fractional": [["Ga", 0.0075, 0.5017, 0.5702], ["Ga", 0.1687, 0.8337, 0.5738], ["Ga", 0.0069, 0.0022, 0.5713], ["Ga", 0.1719, 0.3364, 0.5748], ["Ga", 0.334, 0.6699, 0.5719], ["Ga", 0.3403, 0.1736, 0.5738], ["Ga", 0.5025, 0.5051, 0.5726], ["Ga", 0.6694, 0.8372, 0.5716], ["Ga", 0.5078, 0.006, 0.5735], ["Ga", 0.6789, 0.3414, 0.5729], ["Ga", 0.8379, 0.6726, 0.5716], ["Ga", 0.8429, 0.1687, 0.5717], ["N", 0.1708, 0.6718, 0.5589], ["N", 0.3375, 0.0034, 0.5617], ["N", 0.1742, 0.1697, 0.5595], ["N", 0.3361, 0.5037, 0.5596], ["N", 0.502, 0.8382, 0.5594], ["N", 0.5085, 0.34, 0.5603], ["N", 0.6691, 0.6699, 0.5596], ["N", 0.8378, 0.9995, 0.559], ["N", 0.674, 0.1717, 0.5596], ["N", 0.841, 0.507, 0.5591], ["N", 0.0058, 0.8357, 0.5591], ["N", 0.0074, 0.335, 0.5585], ["Ga", 0.1675, 0.6678, 0.5193], ["Ga", 0.3338, 0.0006, 0.5206], ["Ga", 0.1681, 0.1678, 0.5199], ["Ga", 0.3328, 0.4997, 0.5199], ["Ga", 0.4999, 0.8342, 0.5196], ["Ga", 0.5011, 0.3343, 0.5201], ["Ga", 0.6665, 0.6668, 0.5195], ["Ga", 0.8339, 1.0, 0.5193], ["Ga", 0.6676, 0.1674, 0.5198], ["Ga", 0.8339, 0.5006, 0.5194], ["Ga", 0.0011, 0.8338, 0.5194], ["Ga", 0.0015, 0.333, 0.5193], ["N", 0.0, 0.5, 0.5065], ["N", 0.1667, 0.8333, 0.5065], ["N", 0.0, 0.0, 0.5065], ["N", 0.1667, 0.3333, 0.5065], ["N", 0.3333, 0.6667, 0.5065], ["N", 0.3333, 0.1667, 0.5065], ["N", 0.5, 0.5, 0.5065], ["N", 0.6667, 0.8333, 0.5065], ["N", 0.5, 0.0, 0.5065], ["N", 0.6667, 0.3333, 0.5065], ["N", 0.8333, 0.6667, 0.5065], ["N", 0.8333, 0.1667, 0.5065], ["Ga", 0.0, 0.5, 0.4666], ["Ga", 0.1667, 0.8333, 0.4666], ["Ga", 0.0, 0.0, 0.4666], ["Ga", 0.1667, 0.3333, 0.4666], ["Ga", 0.3333, 0.6667, 0.4666], ["Ga", 0.3333, 0.1667, 0.4666], ["Ga", 0.5, 0.5, 0.4666], ["Ga", 0.6667, 0.8333, 0.4666], ["Ga", 0.5, 0.0, 0.4666], ["Ga", 0.6667, 0.3333, 0.4666], ["Ga", 0.8333, 0.6667, 0.4666], ["Ga", 0.8333, 0.1667, 0.4666], ["N", 0.1667, 0.6667, 0.4535], ["N", 0.3333, 1.0, 0.4535], ["N", 0.1667, 0.1667, 0.4535], ["N", 0.3333, 0.5, 0.4535], ["N", 0.5, 0.8333, 0.4535], ["N", 0.5, 0.3333, 0.4535], ["N", 0.6667, 0.6667, 0.4535], ["N", 0.8333, 1.0, 0.4535], ["N", 0.6667, 0.1667, 0.4535], ["N", 0.8333, 0.5, 0.4535], ["N", 0.0, 0.8333, 0.4535], ["N", 1.0, 0.3333, 0.4535], ["Ga", 0.1667, 0.6667, 0.4136], ["Ga", 0.3333, 1.0, 0.4136], ["Ga", 0.1667, 0.1667, 0.4136], ["Ga", 0.3333, 0.5, 0.4136], ["Ga", 0.5, 0.8333, 0.4136], ["Ga", 0.5, 0.3333, 0.4136], ["Ga", 0.6667, 0.6667, 0.4136], ["Ga", 0.8333, 1.0, 0.4136], ["Ga", 0.6667, 0.1667, 0.4136], ["Ga", 0.8333, 0.5, 0.4136], ["Ga", 0.0, 0.8333, 0.4136], ["Ga", 1.0, 0.3333, 0.4136], ["N", 0.0, 0.5, 0.4005], ["N", 0.1667, 0.8333, 0.4005], ["N", 0.0, 0.0, 0.4005], ["N", 0.1667, 0.3333, 0.4005], ["N", 0.3333, 0.6667, 0.4005], ["N", 0.3333, 0.1667, 0.4005], ["N", 0.5, 0.5, 0.4005], ["N", 0.6667, 0.8333, 0.4005], ["N", 0.5, 0.0, 0.4005], ["N", 0.6667, 0.3333, 0.4005], ["N", 0.8333, 0.6667, 0.4005], ["N", 0.8333, 0.1667, 0.4005], ["Ga", 0.0, 0.5, 0.3606], ["Ga", 0.1667, 0.8333, 0.3606], ["Ga", 0.0, 0.0, 0.3606], ["Ga", 0.1667, 0.3333, 0.3606], ["Ga", 0.3333, 0.6667, 0.3606], ["Ga", 0.3333, 0.1667, 0.3606], ["Ga", 0.5, 0.5, 0.3606], ["Ga", 0.6667, 0.8333, 0.3606], ["Ga", 0.5, 0.0, 0.3606], ["Ga", 0.6667, 0.3333, 0.3606], ["Ga", 0.8333, 0.6667, 0.3606], ["Ga", 0.8333, 0.1667, 0.3606], ["N", 0.1667, 0.6667, 0.3475], ["N", 0.3333, 1.0, 0.3475], ["N", 0.1667, 0.1667, 0.3475], ["N", 0.3333, 0.5, 0.3475], ["N", 0.5, 0.8333, 0.3475], ["N", 0.5, 0.3333, 0.3475], ["N", 0.6667, 0.6667, 0.3475], ["N", 0.8333, 1.0, 0.3475], ["N", 0.6667, 0.1667, 0.3475], ["N", 0.8333, 0.5, 0.3475], ["N", 0.0, 0.8333, 0.3475], ["N", 1.0, 0.3333, 0.3475], ["H", 0.3333, 1.0, 0.3267], ["H", 0.1667, 0.1667, 0.3267], ["H", 0.3333, 0.5, 0.3267], ["H", 0.5, 0.8333, 0.3267], ["H", 0.6667, 0.6667, 0.3267], ["H", 0.6667, 0.1667, 0.3267], ["H", 0.8333, 0.5, 0.3267], ["H", 0.0, 0.8333, 0.3267], ["H", 1.0, 0.3333, 0.3267], ["Ga", 0.9955, 0.5002, 0.003], ["Ga", 0.1677, 0.8288, 0.9976], ["Ga", 0.9957, 0.9994, 0.9987], ["Ga", 0.1609, 0.3283, 0.004], ["Ga", 0.3305, 0.6593, 0.0003], ["Ga", 0.3263, 0.1604, 0.0012], ["Ga", 0.4915, 0.4925, 0.9976], ["Ga", 0.6591, 0.8312, 0.9993], ["Ga", 0.494, 0.9982, 0.9992], ["Ga", 0.6614, 0.3298, 0.9994], ["Ga", 0.8265, 0.6664, 0.9987], ["Ga", 0.8315, 0.1653, 0.0007], ["N", 0.1668, 0.665, 0.0133], ["N", 0.3285, 0.9952, 0.0133], ["N", 0.1617, 0.1617, 0.0143], ["N", 0.3311, 0.495, 0.0137], ["N", 0.4942, 0.831, 0.0128], ["N", 0.4954, 0.33, 0.0124], ["N", 0.6565, 0.6622, 0.0121], ["N", 0.8266, 0.9964, 0.0131], ["N", 0.6632, 0.1646, 0.0128], ["N", 0.8254, 0.4992, 0.0126], ["N", 0.9993, 0.8301, 0.0114], ["N", 0.9943, 0.3313, 0.0147], ["Ga", 0.1678, 0.6678, 0.053], ["Ga", 0.3326, 0.9987, 0.0528], ["Ga", 0.1658, 0.165, 0.0535], ["Ga", 0.3344, 0.5002, 0.0532], ["Ga", 0.4998, 0.8335, 0.0526], ["Ga", 0.4996, 0.3335, 0.0525], ["Ga", 0.6648, 0.6659, 0.0521], ["Ga", 0.8325, 0.9993, 0.0527], ["Ga", 0.666, 0.1663, 0.0526], ["Ga", 0.8313, 0.5002, 0.0527], ["Ga", 0.0006, 0.8329, 0.0518], ["Ga", 0.9988, 0.3327, 0.0539], ["N", 0.0, 0.5, 0.0661], ["N", 0.1667, 0.8333, 0.0661], ["N", 0.0, 0.0, 0.0661], ["N", 0.1667, 0.3333, 0.0661], ["N", 0.3333, 0.6667, 0.0661], ["N", 0.3333, 0.1667, 0.0661], ["N", 0.5, 0.5, 0.0661], ["N", 0.6667, 0.8333, 0.0661], ["N", 0.5, 0.0, 0.0661], ["N", 0.6667, 0.3333, 0.0661], ["N", 0.8333, 0.6667, 0.0661], ["N", 0.8333, 0.1667, 0.0661], ["Ga", 0.0, 0.5, 0.106], ["Ga", 0.1667, 0.8333, 0.106], ["Ga", 0.0, 0.0, 0.106], ["Ga", 0.1667, 0.3333, 0.106], ["Ga", 0.3333, 0.6667, 0.106], ["Ga", 0.3333, 0.1667, 0.106], ["Ga", 0.5, 0.5, 0.106], ["Ga", 0.6667, 0.8333, 0.106], ["Ga", 0.5, 0.0, 0.106], ["Ga", 0.6667, 0.3333, 0.106], ["Ga", 0.8333, 0.6667, 0.106], ["Ga", 0.8333, 0.1667, 0.106], ["N", 0.1667, 0.6667, 0.1191], ["N", 0.3333, 1.0, 0.1191], ["N", 0.1667, 0.1667, 0.1191], ["N", 0.3333, 0.5, 0.1191], ["N", 0.5, 0.8333, 0.1191], ["N", 0.5, 0.3333, 0.1191], ["N", 0.6667, 0.6667, 0.1191], ["N", 0.8333, 1.0, 0.1191], ["N", 0.6667, 0.1667, 0.1191], ["N", 0.8333, 0.5, 0.1191], ["N", 0.0, 0.8333, 0.1191], ["N", 1.0, 0.3333, 0.1191], ["Ga", 0.1667, 0.6667, 0.159], ["Ga", 0.3333, 1.0, 0.159], ["Ga", 0.1667, 0.1667, 0.159], ["Ga", 0.3333, 0.5, 0.159], ["Ga", 0.5, 0.8333, 0.159], ["Ga", 0.5, 0.3333, 0.159], ["Ga", 0.6667, 0.6667, 0.159], ["Ga", 0.8333, 1.0, 0.159], ["Ga", 0.6667, 0.1667, 0.159], ["Ga", 0.8333, 0.5, 0.159], ["Ga", 0.0, 0.8333, 0.159], ["Ga", 1.0, 0.3333, 0.159], ["N", 0.0, 0.5, 0.1721], ["N", 0.1667, 0.8333, 0.1721], ["N", 0.0, 0.0, 0.1721], ["N", 0.1667, 0.3333, 0.1721], ["N", 0.3333, 0.6667, 0.1721], ["N", 0.3333, 0.1667, 0.1721], ["N", 0.5, 0.5, 0.1721], ["N", 0.6667, 0.8333, 0.1721], ["N", 0.5, 0.0, 0.1721], ["N", 0.6667, 0.3333, 0.1721], ["N", 0.8333, 0.6667, 0.1721], ["N", 0.8333, 0.1667, 0.1721], ["Ga", 0.0, 0.5, 0.212], ["Ga", 0.1667, 0.8333, 0.212], ["Ga", 0.0, 0.0, 0.212], ["Ga", 0.1667, 0.3333, 0.212], ["Ga", 0.3333, 0.6667, 0.212], ["Ga", 0.3333, 0.1667, 0.212], ["Ga", 0.5, 0.5, 0.212], ["Ga", 0.6667, 0.8333, 0.212], ["Ga", 0.5, 0.0, 0.212], ["Ga", 0.6667, 0.3333, 0.212], ["Ga", 0.8333, 0.6667, 0.212], ["Ga", 0.8333, 0.1667, 0.212], ["N", 0.1667, 0.6667, 0.2251], ["N", 0.3333, 1.0, 0.2251], ["N", 0.1667, 0.1667, 0.2251], ["N", 0.3333, 0.5, 0.2251], ["N", 0.5, 0.8333, 0.2251], ["N", 0.5, 0.3333, 0.2251], ["N", 0.6667, 0.6667, 0.2251], ["N", 0.8333, 1.0, 0.2251], ["N", 0.6667, 0.1667, 0.2251], ["N", 0.8333, 0.5, 0.2251], ["N", 0.0, 0.8333, 0.2251], ["N", 1.0, 0.3333, 0.2251], ["H", 0.3333, 1.0, 0.2459], ["H", 0.1667, 0.1667, 0.2459], ["H", 0.3333, 0.5, 0.2459], ["H", 0.5, 0.8333, 0.2459], ["H", 0.6667, 0.6667, 0.2459], ["H", 0.6667, 0.1667, 0.2459], ["H", 0.8333, 0.5, 0.2459], ["H", 0.0, 0.8333, 0.2459], ["H", 1.0, 0.3333, 0.2459], ["O", 0.201, 0.1251, 0.8626], ["N", 0.1531, 0.1615, 0.715], ["O", 0.9512, 0.5863, 0.7041], ["O", 0.2079, 0.8178, 0.9602], ["Ga", 0.3037, 0.6123, 0.7393], ["Ga", 0.6053, 0.4518, 0.876], ["N", 0.86, 0.1638, 0.6103], ["O", 0.1703, 0.9927, 0.9188], ["O", 0.3856, 0.8044, 0.9157], ["O", 0.1394, 0.8028, 0.6119], ["N", 0.7095, 0.3524, 0.6126], ["Ga", 0.0227, 0.1545, 0.6264], ["Ga", 0.1652, 0.962, 0.8474], ["O", 0.8382, 0.2067, 0.9627], ["O", 0.3542, 0.1317, 0.7565], ["Ga", 0.016, 0.4858, 0.6816], ["O", 0.8655, 0.9431, 0.8558], ["Ga", 0.6636, 0.1572, 0.9466], ["Ga", 0.352, 0.1198, 0.796], ["Ga", 0.3108, 0.3352, 0.7064], ["N", 0.4954, 0.9987, 0.96], ["N", 0.5294, 0.1574, 0.807], ["O", 0.6944, 0.1391, 0.9116], ["N", 0.1943, 0.6296, 0.6656], ["Ga", 0.4265, 0.8068, 0.8802], ["Ga", 0.4788, 0.6905, 0.8349], ["Ga", 0.813, 0.3548, 0.8511], ["Ga", 0.0067, 0.3541, 0.9503], ["N", 0.3537, 0.52, 0.7123], ["O", 0.4141, 0.369, 0.871], ["O", 0.3821, 0.3767, 0.6642], ["O", 0.0322, 0.1352, 0.6631], ["Ga", 0.5286, 0.246, 0.7411], ["Ga", 0.3083, 0.2043, 0.8934], ["O", 0.3089, 0.6657, 0.8567], ["O", 0.496, 0.6943, 0.661], ["O", 0.9514, 0.5938, 0.6476], ["Ga", 0.3269, 0.5773, 0.6793], ["O", 0.1202, 0.47, 0.7502], ["Ga", 0.1038, 0.7746, 0.8005], ["Ga", 0.8727, 0.3316, 0.624], ["Ga", 0.4872, 0.6814, 0.624], ["N", 0.257, 0.9401, 0.8171], ["O", 0.3612, 0.645, 0.963], ["O", 0.0679, 0.8784, 0.7218], ["O", 0.0224, 0.2009, 0.7641], ["O", 0.8524, 0.154, 0.7172], ["O", 0.7074, 0.5405, 0.6648], ["O", 0.7973, 0.1845, 0.8479], ["Ga", 0.17, 0.0438, 0.7421], ["O", 0.4045, 0.5155, 0.8233], ["Ga", 0.856, 0.1498, 0.7845], ["Ga", 0.3419, 0.3459, 0.6273], ["Ga", 0.7783, 0.5276, 0.6303], ["N", 0.9837, 0.6572, 0.9189], ["O", 0.0339, 0.6679, 0.7675], ["Ga", 0.1136, 0.6421, 0.9391], ["N", 0.9783, 0.0145, 0.9614], ["O", 0.0969, 0.9833, 0.7758], ["Ga", 0.9033, 0.6349, 0.8472], ["O", 0.1493, 0.4867, 0.9273], ["Ga", 0.5486, 0.3871, 0.6766], ["Ga", 0.5938, 0.8723, 0.6804], ["Ga", 0.8957, 0.1733, 0.6792], ["O", 0.241, 0.2769, 0.9214], ["O", 0.5648, 0.1215, 0.72], ["Ga", 0.145, 0.1157, 0.9436], ["Ga", 0.9985, 0.839, 0.6281], ["Ga", 0.5123, 0.3329, 0.939], ["O", 0.4481, 0.4416, 0.9595], ["O", 0.7743, 0.4529, 0.8231], ["O", 0.0135, 0.9931, 0.6092], ["O", 0.2686, 0.9867, 0.6843], ["O", 0.5407, 0.2236, 0.6626], ["Ga", 0.129, 0.533, 0.8464], ["Ga", 0.5676, 0.8337, 0.7845], ["Ga", 0.8046, 0.6168, 0.9273], ["Ga", 0.4604, 0.9944, 0.8278], ["O", 0.0637, 0.3609, 0.6962], ["O", 0.1446, 0.3248, 0.9665], ["Ga", 0.4792, 0.8248, 0.9476], ["O", 0.2364, 0.733, 0.7205], ["O", 0.6406, 0.8393, 0.6094], ["Ga", 0.9401, 0.1519, 0.8452], ["Ga", 0.0239, 0.829, 0.9045], ["O", 0.1165, 0.6052, 0.8101], ["Ga", 0.6736, 0.0338, 0.7305], ["O", 0.3028, 0.1328, 0.9639], ["O", 0.3858, 0.2089, 0.6119], ["O", 0.8876, 0.3296, 0.6609], ["N", 0.9264, 0.0705, 0.8101], ["N", 0.8316, 0.7994, 0.9115], ["Ga", 0.8225, 0.8633, 0.9464], ["Ga", 0.465, 0.0769, 0.6877], ["Ga", 0.0667, 0.7176, 0.7319], ["O", 0.794, 0.6834, 0.9624], ["Ga", 0.0424, 0.28, 0.7304], ["O", 0.2661, 0.2251, 0.8081], ["Ga", 0.8998, 0.6715, 0.6777], ["O", 0.0001, 0.5038, 0.9658], ["O", 0.6896, 0.0139, 0.7681], ["Ga", 0.565, 0.1462, 0.89], ["O", 0.1163, 0.3354, 0.8452], ["N", 0.7309, 0.0242, 0.6628], ["N", 0.4391, 0.1706, 0.9145], ["O", 0.647, 0.3113, 0.8703], ["O", 0.4647, 0.9856, 0.8669], ["O", 0.0229, 0.4902, 0.6076], ["Ga", 0.7472, 0.7957, 0.8783], ["Ga", 0.6945, 0.0151, 0.6267], ["Ga", 0.0942, 0.1323, 0.7913], ["O", 0.8671, 0.3223, 0.7863], ["O", 0.6625, 0.7691, 0.8068], ["O", 0.654, 0.8467, 0.9606], ["O", 0.3259, 0.6762, 0.6101], ["N", 0.9787, 0.8515, 0.6654], ["O", 0.0503, 0.8148, 0.8678], ["O", 0.569, 0.7651, 0.8699], ["Ga", 0.5375, 0.195, 0.6256], ["O", 0.6312, 0.4779, 0.9148], ["Ga", 0.2612, 0.8079, 0.6855], ["O", 0.5987, 0.8603, 0.7166], ["Ga", 0.094, 0.008, 0.6875], ["O", 0.739, 0.6271, 0.8633], ["Ga", 0.2961, 0.3481, 0.8394], ["Ga", 0.2913, 0.4522, 0.9435], ["Ga", 0.0293, 0.4961, 0.7798], ["Ga", 0.1475, 0.6479, 0.6284], ["O", 0.6627, 0.3718, 0.7616], ["O", 0.4898, 0.8517, 0.8174], ["Ga", 0.6879, 0.3244, 0.796], ["O", 0.8369, 0.6876, 0.6095], ["O", 0.4791, 0.3233, 0.7107], ["O", 0.6397, 0.3089, 0.9612], ["O", 0.4149, 0.7221, 0.7653], ["Ga", 0.8423, 0.8733, 0.8192], ["O", 0.4453, 0.9107, 0.6744], ["N", 0.1773, 0.3158, 0.6125], ["O", 0.5397, 0.0385, 0.6118], ["N", 0.9706, 0.5196, 0.8621], ["O", 0.9472, 0.7736, 0.8185], ["Ga", 0.3338, 0.0052, 0.9411], ["O", 0.49, 0.5203, 0.6113]]}, "definitions": "The barrier for holes is the channel's valence edge less the insulator's, and that for electrons is the insulator's conduction edge less the channel's. By our own rule, the glass's valence edge passes over one filled level for every 20 anions, which in oxides usually puts it 0.2 to 0.7 eV under the highest, and with nitrogen can put it further. Its conduction edge passes over up to as many empty levels that are spread over fewer than ten atoms.", "run_times": ["r²SCAN and HSE06 on the channel's crystal (4 atoms): 11 s on 16 vCPUs (Intel Xeon).", "melt, quench and vibrations of the glass with PET-MAD, 6 runs (130 atoms): 6,587 to 6,992 s each on 4 vCPUs (AMD EPYC).", "r²SCAN relaxation of the glass in the DFT code, 6 runs (130 atoms): 190 to 612 s each on 16 vCPUs (AMD EPYC, Intel Xeon).", "levels of the glass in the DFT code, once with HSE06 and twice with dielectric-dependent PBE0, 6 runs (130 atoms): 542 to 1,882 s each on 16 vCPUs (AMD EPYC, Intel Xeon).", "melt and quench of the insulator on the channel with PET-MAD, 10 runs (311 atoms): 1,259 to 1,841 s each on 16 vCPUs (AMD EPYC).", "r²SCAN relaxation of the stack in the DFT code, 10 runs (401 atoms): 357 to 1,162 s each on 16 vCPUs (Intel Xeon)."]}